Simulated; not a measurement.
{"property": "capture of carriers at a defect's level", "host": "4H-SiC", "formula": "SiC", "space_group": "P6_3mc", "defect": "vanadium (V, which isn't a vacancy) on a site of Si next to an interstitial F", "symbol": "V_Si–F_i", "level": "(-1/-2)", "lies_on": "the hexagonal site of Si", "series": ["Capture at the levels of V_Si–F_i in 4H-SiC", "Capture at the (-1/-2) level of V_Si in 4H-SiC, alone and with a neighbouring defect", "Capture at the (-1/-2) level of F_i in 4H-SiC, alone and with a neighbouring defect"], "method": "Every value is calculated by DFT, and not measured, in our plane-wave PAW DFT code. Each is under its method's name: the screened hybrid HSE06; DD-r²SCAN, which is r²SCAN with a share of 1/ε∞ = 0.151 of unscreened exact exchange; the middle-range hybrid HISS; or plain r²SCAN, whose gap is too narrow. The cell has 160 sites, on r²SCAN's lattice, with a shifted 2×2×2 k-mesh and smooth cutoffs centred on 510 eV (HSE06 and HISS) and 570 eV (DD-r²SCAN and r²SCAN). Each charge's start came from a search of many sites, shapes and spins in r²SCAN and HSE06, on an earlier build. HSE06 relaxed those starts. To find two states that a downhill path joins, one charge's structure is then given the other charge and relaxed. Each method relaxed both states at those spins, and followed each along the line through the minima, with closed shells kept unpolarised. Lower electronic states were searched for at both minima's structures, and not at the other points. The points take a looser SCF tolerance than the default, which moved a test's energy by under 0.2 meV. Where the carrier leaves its orbital on the defect, the difference of the two curves is extended as a straight line. Levels have Kumagai and Oba's correction (Phys. Rev. B 89, 195205), and count from that method's own band edges. The ions beyond the cell are added, as a second vibration that a point charge displaces, to the relaxation energies, Huang–Rhys factors, light, barriers and cross-sections. Cross-sections follow Alkauskas, Yan and Van de Walle (Phys. Rev. B 90, 075202), on each method's anharmonic curves. All take HSE06's electron–phonon coupling with the bands within 26 meV of the edge, uncorrected for the cell's charge, and a point charge's Sommerfeld factor at HSE06's harmonic mean mass. That analysis is by our own code. There is no spin–orbit coupling, dispersion term, vibrational entropy or narrowing of the gap by vibrations.", "lab_check": {"result": "This kind missed most of the marks that were set before it was compared with measurements. Only its levels passed. The figures are HSE06's, mostly for Si, Ge and GaN, and no gate oxide or silicon nitride was checked.", "levels": "Passed in HSE06 and DD-r²SCAN, and missed in the other two. 55 of 57 were found, and missed by 0.13 eV on average (10% of the gap), and by up to 0.67. DD-r²SCAN's missed by 0.13, HISS's by 0.18 and r²SCAN's by 0.28. Differences within a host missed by 0.14 eV, which is 90% of their mean size, though those over 0.2 eV had the right sign in 93% of pairs. The only three in oxides (Ga₂O₃ and ZnO) were all about 0.4 eV too shallow (34 to 71% of their depth). HSE06's gaps of GaN and AlN are 8% too narrow, and the other hybrids' 5 to 16% too wide. Oxides' gaps may be further off.", "relaxation_energies": "Missed. 20 were too large by 0.17 eV on average (53% of the measured mean), as an offset and not a factor, and the other hybrids' were larger still. In GaN about 0.07 eV of that comes from how the measured ones are defined. Changes within a host were good to 28%, and those over 0.1 eV had the right sign in 96% of pairs. Ten phonon energies were 37% too low, largely as they leave out the ions beyond the cell.", "light": "Missed. All 16 energies were too low, by 0.45 eV on average (17%; DD-r²SCAN's missed by 12% and HISS's by 11%) and by up to 1.3 in ZnO, though changes over 0.2 eV within a host all had the right sign. Ten widths in GaN were within 11% on average, but their order was unreliable.", "cross_sections": "Missed badly. 30 of 44 got a value. The 16 that release under three times their relaxation energy were off by a median factor of 10, and by up to 10⁵. The other 14 were off by a median factor of about 6,000, and by up to 10¹⁰ or more, nearly all too low, as were all 7 at attractive centres.", "barriers": "Missed. The cross-sections' own had a value for only 11, which missed by 0.02 eV on average, or as much as their size. Of the 16 classical barriers on the curves, 8 were under 0.1 eV, and the rest were 0.12 to 2.3 eV. So a high barrier or a small cross-section here doesn't show that the real capture is slow."}, "known_error": "A random sample, of 69 levels of 25 defects, was repeated in HSE06 in a cell about twice as large, at one k-point. In gaps over 2 eV the levels moved by 0.3% of the gap on average, the relaxation energies by 1.5% of their mean and the barriers by 5% of theirs. In narrower gaps those were 1.3%, 7% and 27%, the last mostly in a few cases. Cross-sections typically moved under twofold, but at worst by over 10⁵ (in Ge). By the later, fuller set of those repeats, about one in nine distances between the minima, and one in seven Huang–Rhys factors, moved by 10% or more. Searching 26 crossings in all coordinates changed their barriers by about 20% of their mean, and lowered 5 by over 0.1 eV. In a small cell, VASP's HSE06 repeated 172 sums of the two relaxation energies to 0.3% of their mean in the wider gaps, and to 0.5% in the narrower. In one more it ended in another electronic state, and was 55% higher. A barrier that rests on an extended curve is rough. Searching 61 defects again, with three times the random moves, found a lower state at 7 of their 183 stable charges (4%).", "definitions": "Q is the mass-weighted distance along the straight line from the higher charge's minimum (x = 0) to the lower's (x = 1). A charge's relaxation energy is its energy at the other's structure above its own minimum. Its phonon energy is from the cell's curvature along Q about that minimum, and its Huang–Rhys factor counts the phonons in its relaxation. A barrier on the curves is the least classical energy at which the two states meet, with the carrier at its band's edge. Tunnelling or a crossing off the line can make a real activation energy far lower, and a repulsive centre's field adds to it. Marcus's is (released − λ)²/4λ, for the mean relaxation energy λ, where the two are within twofold. A capture is inverted if it releases more than the final charge's relaxation energy. Light's energies are vertical ones, between the level and that band's edge. They're given where they lie in the gap and both charges keep the carrier on the defect, and don't show that it glows. A width is at half height, for a Gaussian. It takes one vibration along the line for all those in the cell, and so is narrower than they would give wherever soft and stiff ones both take part. A cross-section is for direct capture by many phonons alone, into one final structure, and is the coefficient over √(3kT/m), with the density-of-states mass. It leaves out capture through excited or hydrogen-like states, other vibrations, Auger capture and light, so a real one can be far larger. The carrier is taken to be in its band, though many oxides trap holes by themselves. A host's atom between the sites, with an empty site beside it, has sometimes just swung aside by about 1 Å, with its bonds whole. A small v is a vacancy.", "band_gap_eV": {"HSE06": 3.14, "DD-r²SCAN": 3.5, "HISS": 3.68, "r²SCAN": 2.61}, "level_above_valence_band_eV": {"HSE06": 2.34, "DD-r²SCAN": 2.42, "HISS": 2.4, "r²SCAN": 2.12}, "distance_between_the_minima_u½Å": {"HSE06": 0.64, "DD-r²SCAN": 0.64, "HISS": 0.67, "r²SCAN": 0.61}, "longest_move_of_an_atom_Å": {"HSE06": 0.07, "DD-r²SCAN": 0.07, "HISS": 0.07, "r²SCAN": 0.07}, "part_of_each_relaxation_energy_from_ions_beyond_the_cell_eV": 0.09, "states": [{"charge": -1, "net_spin_μB": 1, "structure_in_HSE06": "One F lies between the sites, with 1 V at 1.88 Å, 2 Si at 1.88 Å and 6 C at 2.27 to 2.32 Å. One V lies on a 4-fold site of Si, with 1 F at 1.88 Å and 4 C at 1.99 to 2.02 Å. Those two atoms are 1.88 Å apart.", "relaxation_energy_eV": {"HSE06": 0.35, "DD-r²SCAN": 0.35, "HISS": 0.39, "r²SCAN": 0.31}, "phonon_energy_meV": {"HSE06": 73, "DD-r²SCAN": 74, "HISS": 76, "r²SCAN": 71}, "Huang_Rhys_factor": {"HSE06": 4.3, "DD-r²SCAN": 4.3, "HISS": 4.7, "r²SCAN": 3.8}}, {"charge": -2, "net_spin_μB": 2, "structure_in_HSE06": "One F lies between the sites, with 2 Si at 1.86 Å, 1 V at 1.91 Å and 6 C at 2.27 to 2.34 Å. One V lies on a 4-fold site of Si, with 1 F at 1.91 Å and 4 C at 2.03 to 2.08 Å. Those two atoms are 1.91 Å apart.", "relaxation_energy_eV": {"HSE06": 0.35, "DD-r²SCAN": 0.35, "HISS": 0.4, "r²SCAN": 0.3}, "phonon_energy_meV": {"HSE06": 72, "DD-r²SCAN": 73, "HISS": 76, "r²SCAN": 70}, "Huang_Rhys_factor": {"HSE06": 4.3, "DD-r²SCAN": 4.4, "HISS": 4.8, "r²SCAN": 3.8}}], "electron_capture": {"reaction": "V_Si–F_i(-1) + e⁻ → V_Si–F_i(-2)", "centre": "repulsive", "energy_released_eV": {"HSE06": 0.8, "DD-r²SCAN": 1.08, "HISS": 1.28, "r²SCAN": 0.49}, "barrier_on_the_curves_eV": {"r²SCAN": 0.03}, "Marcus's_barrier_eV": {"HSE06": 0.14, "DD-r²SCAN": 0.38, "HISS": 0.49, "r²SCAN": 0.03}, "emitted_light_eV": {"HSE06": 0.45, "DD-r²SCAN": 0.73, "HISS": 0.88, "r²SCAN": 0.19}, "its_width_at_0_K_eV": {"DD-r²SCAN": 0.41, "HISS": 0.44}, "absorbed_light_that_frees_the_carrier_eV": {"HSE06": 1.15, "DD-r²SCAN": 1.43, "HISS": 1.67, "r²SCAN": 0.8}, "doubts_on_the_cross_section": "The coupling is that of one of several orbitals of nearly the same energy, so the carrier's own may differ.", "direct_multiphonon_cross_section_at_300_K_cm²": {"HSE06": 7.9e-19, "DD-r²SCAN": 4.8e-20, "HISS": 1.4e-20, "r²SCAN": 3.6e-18}, "its_range_among_the_hybrids_in_decades": 1.8, "in_HSE06": {"coupling_eV_per_u½Å": 0.022, "coupling_taken_at": "V_Si–F_i(-2)", "Sommerfeld_factor_at_300_K": 0.014, "coefficient_at_300_K_cm³_per_s": 1.6e-11, "cross_section_cm²": {"150 K": 2e-19, "450 K": 1.7e-18}, "its_activation_energy_near_300_K_eV": 0.05}}, "hole_capture": {"reaction": "V_Si–F_i(-2) + h⁺ → V_Si–F_i(-1)", "centre": "attractive", "energy_released_eV": {"HSE06": 2.34, "DD-r²SCAN": 2.42, "HISS": 2.4, "r²SCAN": 2.12}, "barrier_rests_on_an_extended_curve_in": "HSE06 and HISS", "barrier_on_the_curves_eV": {"HSE06": "over 2.5", "DD-r²SCAN": "over 2.5", "HISS": "over 2.5", "r²SCAN": "over 2.5"}, "Marcus's_barrier_eV": {"HSE06": "over 2.5", "DD-r²SCAN": "over 2.5", "HISS": "over 2.5", "r²SCAN": "over 2.5"}, "emitted_light_eV": {"HSE06": 1.99, "DD-r²SCAN": 2.07, "HISS": 2.01, "r²SCAN": 1.81}, "its_width_at_0_K_eV": {"HSE06": 0.4, "DD-r²SCAN": 0.41, "HISS": 0.43, "r²SCAN": 0.38}, "absorbed_light_that_frees_the_carrier_eV": {"HSE06": 2.69, "DD-r²SCAN": 2.77, "HISS": 2.8, "r²SCAN": 2.42}, "doubts_on_the_cross_section": "In HSE06 the capture releases over three times its relaxation energy, where one vibration gives far too little, and other routes usually take over. An attractive centre often captures much faster through its hydrogen-like states.", "direct_multiphonon_cross_section_at_300_K_cm²": {"HSE06": "under 1e-24", "DD-r²SCAN": "under 1e-24", "HISS": "under 1e-24", "r²SCAN": "under 1e-24"}, "in_HSE06": {"coupling_eV_per_u½Å": 0.011, "coupling_taken_at": "V_Si–F_i(-1)", "Sommerfeld_factor_at_300_K": 27.0}}, "agreement_between_methods": {"the_level_lies": {"in the gap's upper half": "HSE06, DD-r²SCAN, HISS and r²SCAN"}, "the_lower_barrier_on_the_curves_is": {"the electron's": "HSE06, DD-r²SCAN, HISS and r²SCAN"}, "the_electron's_capture_is": {"inverted": "HSE06, DD-r²SCAN, HISS and r²SCAN"}, "the_hole's_capture_is": {"inverted": "HSE06, DD-r²SCAN, HISS and r²SCAN"}, "range_of_λ_among_the_hybrids_as_percent_of_its_mean": 13}, "atoms_in_HSE06": {"orbital_that_takes_the_carrier": "By Löwdin's projections at x = 0.5 and one k-point, which can make like atoms differ, it has 85% on V1 (mostly d), and 1% on the half of the atoms that is furthest from the defect.", "bonds_and_near_distances_that_change_most_Å_from_-1_to_-2": ["C4–V1 2.022 → 2.082", "C3–V1 2.020 → 2.077", "C2–V1 2.020 → 2.076", "C1–V1 1.992 → 2.034", "Si3–C4 1.897 → 1.858", "Si4–C4 1.896 → 1.857"], "columns": "atom | place at x = 0, in Å from the defect's middle | move to x = 1, in Å | moments at x = 0 and 1, in μB | Bader charges likewise", "nearest_atoms": ["V1 | 0.00 -0.88 -0.32 | 0.00 -0.03 0.00 | 0.97 1.76 | 1.72 1.56", "F1 | 0.00 0.88 0.32 | 0.00 0.00 0.00 | 0.01 0.03 | -0.91 -0.93", "Si1 | -1.53 1.77 -0.31 | 0.01 -0.02 0.00 | 0.01 0.01 | 2.88 2.89", "Si2 | 1.53 1.78 -0.31 | -0.01 -0.02 0.00 | 0.01 0.01 | 2.88 2.88", "C1 | 0.00 -2.77 -0.96 | 0.00 -0.06 -0.04 | 0.01 0.02 | -2.67 -2.75", "C2 | -1.67 0.01 -1.03 | -0.04 0.01 -0.01 | -0.01 0.00 | -2.54 -2.67", "C3 | 1.67 0.02 -1.02 | 0.04 0.01 -0.01 | -0.01 0.00 | -2.54 -2.67", "C4 | 0.00 -0.96 1.70 | 0.00 0.02 0.06 | -0.01 0.01 | -2.53 -2.67", "C5 | -1.60 1.81 1.63 | 0.00 0.00 0.00 | 0.00 0.00 | -2.79 -2.80", "C6 | 1.60 1.81 1.63 | 0.00 0.00 0.00 | 0.00 0.00 | -2.79 -2.80", "C7 | 0.00 2.75 -1.00 | 0.00 0.00 0.00 | 0.00 0.00 | -2.82 -2.82", "Si3 | 1.55 0.00 2.23 | -0.02 0.00 0.00 | 0.00 0.01 | 2.83 2.84", "Si4 | -1.55 0.00 2.23 | 0.02 0.00 0.01 | 0.01 0.01 | 2.83 2.84"]}, "curves_in_HSE06": {"columns": "x | Q in u½Å | the cell's energy in eV above its own minimum, of V_Si–F_i(-1) | of V_Si–F_i(-2). Brackets mark a point that the curve leaves out, as one charge's electrons are changing their state there or before it, and a dash one that wasn't obtained.", "points": ["-3.05 | -1.96 | 2.605 | (4.239)", "-2.25 | -1.45 | 1.405 | 2.753", "-1.49 | -0.96 | 0.605 | 1.613", "-0.73 | -0.47 | 0.143 | 0.778", "0.00 | 0.00 | 0.000 | 0.260", "0.25 | 0.16 | 0.017 | 0.146", "0.50 | 0.32 | 0.066 | 0.065", "0.75 | 0.48 | 0.148 | 0.016", "1.00 | 0.64 | 0.261 | 0.000", "1.73 | 1.11 | 0.774 | 0.139", "2.52 | 1.62 | 1.617 | 0.598", "3.34 | 2.14 | (2.720) | 1.397", "4.20 | 2.70 | – | 2.596"]}, "host_crystal": {"primitive_cell_Å": ["3.0779 0.0000 0.0000", "-1.5390 2.6655 0.0000", "0.0000 0.0000 10.0772"], "supercell_matrix": [[0, 4, 0], [2, -1, -1], [-5, -2, 0]], "nearest_image_Å": 12.3, "means_over_directions_in_r²SCAN": {"optical_permittivity": 6.64, "static_permittivity": 10.0, "mean_longitudinal_optical_phonon_meV": 121}, "masses_of_one_band_and_valley_in_HSE06": {"electron": {"density_of_states": 0.35, "harmonic_mean": 0.34}, "hole": {"density_of_states": 1.6, "harmonic_mean": 0.68}}}, "run_times": ["HSE06 relaxation and search for lower electronic states in our DFT code, 3 runs (161 atoms): 32 to 45 s each on one H100.", "HSE06 in our DFT code: both charges' relaxations, the points of both curves, and the searches for lower electronic states (161 atoms): 353 s on one H100.", "HSE06 relaxation of the perfect supercell, and band edges in the primitive cell, in our DFT code (160 atoms): 17 s on one H200.", "HSE06 electron–phonon couplings with the band edges in our DFT code (161 atoms): 231 s on one H100.", "DD-r²SCAN in our DFT code: both charges' relaxations, the points of both curves, and the searches for lower electronic states (161 atoms): 448 s on one H100.", "DD-r²SCAN relaxation of the perfect supercell, and band edges in the primitive cell, in our DFT code (160 atoms): 17 s on one H200.", "HISS in our DFT code: both charges' relaxations, the points of both curves, and the searches for lower electronic states (161 atoms): 400 s on one H100.", "HISS relaxation of the perfect supercell, and band edges in the primitive cell, in our DFT code (160 atoms): 24 s on one H200.", "r²SCAN in our DFT code: both charges' relaxations, the points of both curves, and the searches for lower electronic states (161 atoms): 2,352 s on 32 vCPUs (AMD EPYC 9755).", "r²SCAN relaxation of the perfect supercell, and band edges in the primitive cell, in our DFT code (160 atoms): 28 s on 32 vCPUs (AMD EPYC)."]}